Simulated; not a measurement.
{"formula": "Rb2NaVS4", "space_group": "Fddd", "property": "effective masses", "method": {"name": "r²SCAN+rVV10 without spin–orbit coupling or phonons, as the bare bands' conductivity masses, averaged over each edge's carriers at 300 K", "program": "The DFT code and BoltzTraP2 26.3.1", "known_error": "We have no test on bands as narrow as its holes', whose masses depend strongly on the functional, and whose real carriers often hop as small polarons, while in our tests the electrons' masses of 12 semiconductors were 8% off HSE06's."}, "notes": ["A carrier's mass is the harmonic mean over directions.", "The distance to the next band is the least at one k-point, among the states within 0.1 eV of the edge.", "The remaining notes are on the crystal's structure and ground state.", "The gap in r²SCAN+rVV10 is typically 20 to 30% too narrow, by our tests."], "values": {"electron_mass_mₑ": 2.6, "electron_masses_by_direction_mₑ": {"along a": 1.4, "along c": 3.0, "along b": 6.9}, "electron_density_of_states_mass_mₑ": 2.7, "effective_density_of_conduction_states_at_300_K_per_cm3": 1.1e+20, "conduction_bottom_at": "Γ", "distance_to_the_next_conduction_band_eV": 0.03, "hole_mass_mₑ": 3.5, "hole_masses_by_direction_mₑ": {"along b": 2.2, "along a": 2.8, "along c": 26}, "hole_density_of_states_mass_mₑ": 4.2, "effective_density_of_valence_states_at_300_K_per_cm3": 2.1e+20, "valence_top_at": "Γ", "distance_to_the_next_valence_band_eV": 0.0}, "structure": {"origin_choice": 2, "cell": {"a": 6.469, "b": 13.114, "c": 22.461}, "sites": [["Rb", "16g", 0.125, 0.125, 0.4437], ["Na", "8a", 0.125, 0.125, 0.125], ["V", "8b", 0.125, 0.125, 0.625], ["S", "32h", 0.063, 0.2782, 0.9305]], "relaxed_in": "r²SCAN+rVV10", "starting_structure": "a calculated one, made by putting other elements into a structure from the Materials Project or the Crystallography Open Database and relaxing it with the learned potential PET-OMat"}, "ground_state": {"method": "r²SCAN+rVV10", "program": "dft", "energy_above_hull_meV_per_atom": 45, "magnetic_order": "none"}, "run_times": {"this_property": ["r²SCAN+rVV10 single point with band energies, 5 runs (16 atoms, 20 k-points): from 10 s (bands at 37 k-points) to 31 s (bands at 320 k-points) on 16 vCPUs (Intel Xeon), summing to 1.9 min.", "BoltzTraP2, band interpolation and Boltzmann transport (16 atoms, 10 bands, 186 irreducible k-points): 5 s on 4 vCPUs (AMD EPYC).", "Together these used 30 vCPU-minutes."]}}